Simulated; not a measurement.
{"formula": "FrNO2", "space_group": "P3_121", "property": "electric field gradients and quadrupole couplings", "method": {"name": "r²SCAN", "program": "dft", "known_error": "In our tests on 74 crystals, 83 quadrupole couplings of various elements lay typically 10% from the measured ones, and within 25% four times in five, though small ones can be far off."}, "notes": ["The gradients are for atoms at rest. Vzz is the tensor's principal value of largest size. A coupling is the size of eQVzz/h, for the isotope's tabulated quadrupole moment Q (Stone, IAEA, INDC(NDS)-0833, 2021).", "We haven't compared a gradient at Fr with measurement, so the known error doesn't cover it.", "The values leave out spin–orbit coupling.", "The remaining notes are on the crystal's structure and ground state.", "Nearly all the compounds of Fr from which the hull is built are copies of like elements' compounds, so a missing competing phase is likelier than usual.", "The gap in r²SCAN is typically 20 to 30% too narrow, by our tests."], "structure": {"cell": {"a": 6.068, "c": 8.049}, "sites": [["Fr", "3a", 0.3049, 0, "1/3"], ["N", "3b", 0.319, 0, "5/6"], ["O", "6c", 0.1069, 0.4836, 0.0549]], "relaxed_in": "r²SCAN", "starting_structure": "a guess, made by putting other elements into another crystal's structure, with its cell estimated from like compounds, by learned potentials and a fit to DFT's volumes"}, "values": {"sites": {"Fr": {"Vzz_1e21_V_per_m2": -7.35, "asymmetry": 0.19}, "N": {"Vzz_1e21_V_per_m2": -11.8, "asymmetry": 0.33, "Vzz_axis": "at right angles to c", "isotope": "14N", "quadrupole_coupling_size_MHz": 5.81, "highest_NQR_line_MHz": 4.83}, "O": {"Vzz_1e21_V_per_m2": -19.8, "asymmetry": 0.52, "isotope": "17O", "quadrupole_coupling_size_MHz": 12.2, "highest_NQR_line_MHz": 3.51}}}, "ground_state": {"method": "r²SCAN", "program": "dft", "energy_above_hull_meV_per_atom": 0, "magnetic_order": "none"}, "notes_on_the_results": {"notes": ["By Löwdin's projections, N's p orbital along the axis of Vzz holds 1.39 electrons, and the two across it 0.93 each on average. These counts move charge from anions to cations, so they compare only between sites with like neighbours, and to about 0.03 electron. In our tests such counts followed large changes of a gradient, but not always those of about 10%."]}, "run_times": {"this_property": ["r²SCAN single point with electric field gradients (12 atoms, 144 k-points): 25 s on 4 vCPUs (Intel Xeon).", "r²SCAN single point (12 atoms, 144 k-points): 32 s on 4 vCPUs (Intel Xeon).", "Together these used 3.8 vCPU-minutes."]}}